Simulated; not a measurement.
{"series": "Loss of X from HfMeX3 as a radical, in the gas", "what_changes": "the ligand X", "about": "These values are gathered from the members' own records, and the series may have further members that aren't given here. A pair of members is compared in the methods that have both. The methods disagree on it if two put it in opposite orders, each by more than any stated margin, and it's otherwise too close to tell if one is within that margin. Signs are counted likewise. A percentage is null where the mean size is within the margin. Agreement between methods doesn't show that they're right.", "quantities": [{"quantity": "the reaction's enthalpy at 298 K, in kJ/mol", "methods_and_checks": ["Single points, in Gaussian bases, on PBE0-D3(BJ) structures, with shared vibrational and spin–orbit terms. CCSD(T) is in a triple-zeta basis, with MP2's correction to quadruple zeta. A member may never have been made. The check that follows covers only the members that are marked as within it. On 30 measured transition metals' bond enthalpies (nearly all to F, Cl or methyl, and none of them to Zr or Hf), ωB97M-V is off by a mean of 18 kJ/mol (4.8%), and passes the marks that were set beforehand."], "members": [{"member": "HfMeCl3 (X = Cl)", "ωB97M-V": 523.1, "PBE0-D3(BJ)": 517.6, "r²SCAN-D4": 523.5, "ωB97M(2)": 522.5, "CCSD(T)": 521.6}, {"member": "HfMe(OMe)3 (X = OMe, methoxo)", "ωB97M-V": 508.4, "PBE0-D3(BJ)": 488.5, "r²SCAN-D4": 486.8, "ωB97M(2)": 513.8, "CCSD(T)": 524.8}], "agreement": {"margin": 4.0, "all methods": {"on_each_member's_sign": {"agree": 2, "disagree": 0}, "on_each_pair's_order": {"agree": 0, "disagree": 0, "too_close_to_tell": 1}}, "PBE0-D3(BJ) against ωB97M-V": {"on_each_member's_sign": {"agree": 2, "disagree": 0}, "on_each_pair's_order": {"agree": 1, "disagree": 0}, "mean_difference": -12.7, "mean_absolute_difference_as_percent_of_the_mean_size": 2.5, "mean_absolute_difference_in_changes_between_members_as_percent_of_their_mean_size": 98.0}, "r²SCAN-D4 against ωB97M-V": {"on_each_member's_sign": {"agree": 2, "disagree": 0}, "on_each_pair's_order": {"agree": 1, "disagree": 0}, "mean_difference": -10.6, "mean_absolute_difference_as_percent_of_the_mean_size": 2.1, "mean_absolute_difference_in_changes_between_members_as_percent_of_their_mean_size": 149.7}, "ωB97M(2) against ωB97M-V": {"on_each_member's_sign": {"agree": 2, "disagree": 0}, "on_each_pair's_order": {"agree": 1, "disagree": 0}, "mean_difference": 2.4, "mean_absolute_difference_as_percent_of_the_mean_size": 0.6, "mean_absolute_difference_in_changes_between_members_as_percent_of_their_mean_size": 40.8}, "CCSD(T) against ωB97M-V": {"on_each_member's_sign": {"agree": 2, "disagree": 0}, "on_each_pair's_order": {"agree": 0, "disagree": 0, "too_close_to_tell": 1}, "mean_difference": 7.45, "mean_absolute_difference_as_percent_of_the_mean_size": 1.7, "mean_absolute_difference_in_changes_between_members_as_percent_of_their_mean_size": 121.8}}}, {"quantity": "the length of the bond that breaks, in Å", "methods_and_checks": ["Relaxed in PBE0-D3(BJ), in the DFT code. On 33 measured gas-phase bond lengths, PBE0-D3(BJ) is off by a mean of 0.009 Å (0.5%), and passes the marks that were set beforehand."], "members": [{"member": "HfMeCl3 (X = Cl)", "PBE0-D3(BJ)": 2.314}, {"member": "HfMe(OMe)3 (X = OMe, methoxo)", "PBE0-D3(BJ)": 1.91}]}]}